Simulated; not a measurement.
{"formula": "Eu2SeI2", "space_group": "R-3m", "property": "magnetic ordering temperature, exchange couplings and magnons", "method": {"name": "r²SCAN+U (U = 5.4 eV on Eu) linear response, with a classical Monte Carlo", "program": "The DFT code and UppASD 6.0.2", "known_error": "It gave 0.5 to 2.9 times the measured one, and came within a quarter for none."}, "notes": ["These values belong to the calculated collinear order, which may well not be the real one, and another order would have others.", "The spins are turned slightly, with all the electrons free to relax, and the energy is mapped on E = −Σ J e·e over pairs of unit vectors, so a positive J favours parallel spins.", "The model leaves out anisotropy, which can hold a collinear order against a small gain.", "The Curie–Weiss temperature is much rougher than an ordering temperature, and can have the wrong sign where couplings compete.", "A coupling's neighbours are the number of such pairs that an atom of its first site has, on average.", "With the same couplings, quantum spins S would have mean-field and Curie–Weiss temperatures (S + 1)/S times as large as these classical ones.", "The model leaves out the spins' dipolar energy, which matters where they order at a few kelvin.", "With a U the couplings and magnons may still be too strong. Classical spins order too low, which can hide that in the temperature.", "The values leave out spin–orbit coupling.", "The remaining notes are on the crystal's structure and ground state.", "r²SCAN can make the volume of a compound of divalent Eu 5% too small.", "r²SCAN puts europium's filled 4f states too high, so the real gap may be much wider than r²SCAN's.", "With spin–orbit coupling a gap in r²SCAN+rVV10 is usually too narrow, so it needn't be nearer the real one than the gap without.", "r²SCAN+rVV10 can choose the wrong magnetic order, or give one to a crystal that really has none."], "caution": "Some of these results are doubtful; see the notes after them.", "structure": {"cell": {"a": 4.446, "c": 31.926}, "sites": [["Eu", "6c", 0, 0, 0.3869], ["Se", "3a", 0, 0, 0], ["I", "6c", 0, 0, 0.2197]], "relaxed_in": "r²SCAN+rVV10", "starting_structure": "a calculated one from the Alexandria database"}, "values": {"curie_temperature_K": null, "mean_field_temperature_K": null, "curie_weiss_temperature_K": 8.9, "model_keeps_the_order": false, "magnon_bandwidth_meV": null, "mean_spins_with_what_they_induce_μB": {"Eu": 7.0}, "chief_couplings": [{"pair": "Eu–Eu", "distance_Å": 4.28, "neighbours": 3, "J_meV": 0.75}, {"pair": "Eu–Eu", "distance_Å": 4.45, "neighbours": 6, "J_meV": 0.46}, {"pair": "Eu–Eu", "distance_Å": 6.17, "neighbours": 3, "J_meV": -0.88}, {"pair": "Eu–Eu", "distance_Å": 10.56, "neighbours": 6, "J_meV": -0.01}]}, "ground_state": {"method": "r²SCAN+rVV10", "program": "dft", "energy_above_hull_meV_per_atom": 23, "magnetic_order": "ferromagnetic", "kind_of_order_is_decided_in_this_method": false}, "notes_on_the_results": {"notes": ["Europium's couplings are weak, so they can be sensitive to the PAW data, to the U, and to the orbitals on which that acts, which here are orthogonalised pseudo-atomic ones.", "In this calculation it is an insulator.", "All of one atom's couplings add up to: Eu +2.31 meV. The model fades them out between 7 and 14 Å, and each sum is of the faded ones, though the chief couplings are given whole.", "Cooled in UppASD, the model ends in another collinear order, 0.44 meV per spin below this order. That gain is 27.7% of the cooled state's energy. In that state the Eu–Eu pairs at 4.28 Å that are parallel in this order have a mean cosine of −1.00, and the Eu–Eu pairs at 6.17 Å that are parallel in this order have a mean cosine of −1.00.", "In a classical Monte Carlo (UppASD) the cooled state orders at 6.4 K, against 12 K in mean field. Since that state isn't the collinear order that was calculated, neither of its temperatures is given as a value. Couplings from small turns may not hold so far from the calculated order, so they suggest only that turning some spins would lower it. In one direction its order has next to no stiffness, since its layers or chains are hardly coupled or since couplings cancel, and a lone layer or chain of such spins never quite orders. So the Monte Carlo's figure is only an estimate: the temperature at which the order spreads across the finite sample that was simulated, or across one of its layers. Whether and where the real crystal orders would depend on its anisotropy and on quantum fluctuations, which are left out.", "The response is on a k-mesh of 121 points, with a smearing of 0.05 eV.", "The remaining notes are on the crystal's structure and ground state.", "The magnetic order is undecided, since the lowest states are too close to rank with confidence."]}, "run_times": {"this_property": ["r²SCAN+U single point (5 atoms, 100 k-points, spin-polarised, light settings): 9 s on 4 vCPUs (Intel Xeon).", "r²SCAN+U single point with exchange couplings (5 atoms, 121 k-points, spin-polarised): 6.5 min on 4 vCPUs (Intel Xeon).", "UppASD, classical Heisenberg Monte Carlo temperature scan with the model's ground state (2 spins and 121 couplings per cell, supercells of some thousands of spins): 3.1 min on 2 vCPUs (AMD EPYC).", "Together these used 33 vCPU-minutes."]}}